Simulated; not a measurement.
{"series": "XPS lines: 2 H, at the vacancy that O65 leaves in a stack of amorphous HfO₂ on amorphous InGa₃Zn₂O₈, and in stacks made from the same glass, by the channel's share of In among In and Ga", "what_changes": "the channel's share of In among In and Ga, and with it the glass's own bonds and built-in field, as it rearranged when its cations were replaced. So a change between members is partly an accident of this small cell, and needn't have the sign of the mean over a film. The atom with the hole differs too, as each member says", "about": "These values are gathered from the members' own records, and the series may have further members that aren't given here. A pair of members is compared in the methods that have both. The methods disagree on it if two put it in opposite orders, each by more than any stated margin, and it's otherwise too close to tell if one is within that margin. Signs are counted likewise. A percentage is null where the mean size is within the margin. Agreement between methods doesn't show that they're right.", "quantities": [{"quantity": "the change that the defect makes in an atom's Ga 2p binding energy, in eV, with the defect in charge +2", "methods_and_checks": [{"for": ["25%: a vacancy of O, with 2 H (built at O65), 5.9 Å into the amorphous InGa₃Zn₂O₈ from interface 2: Ga17, 2.2 Å from the defect's centre, with bonds to three O and one Ga"], "about": "XPS binding energies by ΔSCF in VASP 6.6.1, with plane waves to 420 eV and PAW potentials, in the screened hybrid HSE06, the meta-GGA r²SCAN and the GGA PBEsol, each self-consistent. A binding energy is the total energy with one core electron taken from one atom, less the ground state's, with the atoms held. The valence electrons relax about the hole. The hole is spherical and has no spin, and the other core electrons are frozen, so there are no multiplets, spin–orbit splittings, satellites or widths. The structures were relaxed beforehand in our DFT code's HSE06. The runs have the one k-point (¼, ¼, ¼). The electron leaves the cell, and the hole's periodic images are removed by this study's own solution of Komsa and Pasquarello's model, with the layers' calculated optical permittivities. That leaves a lone hole at its nearest interface, with the thick layer on each side going on for ever, and with any layer of under 8.5 Å between them as it is. No layer has free carriers. The defect has the lowest form that a search found near its site, from starts that were built by rule or proposed by learned potentials. It's named as it was built, and its bonds show what it became. Only a few of the added and near atoms have a hole. Most near ones were picked for a bond to an added atom or for the largest change of their potential in our DFT code, so they aren't typical. Each charge has the spin that a search for lower electronic states found in our DFT code, and keeps it with the hole. Of the charges that stayed at the defect, those given are up to three that HSE06 has lowest as the Fermi level crosses the upper half of the gap of amorphous InGa₃Zn₂O₈, with the one at its top, and the neutral one of a bare O vacancy. None under −4 was tried, and those over +4 only for some impurities and added protons. The defect's own images are removed by that model too, with static permittivities, and its cell is lined up with the clean stack at the far atoms. Each binding energy is calculated as a difference from the same line in a gas. A shift uses no measured value. The valence edge of amorphous InGa₃Zn₂O₈ is its bulk's, at the layer's middle in the clean stack, in each functional's own bands, and a crystal's includes spin–orbit coupling. Its distance from this cell's last filled level is our DFT code's, with r²SCAN's for PBEsol. A measurement from the Fermi level is higher by that level's height over the edge. Against measurements, this study's HSE06 values (r²SCAN's at metals) were off on average by 0.32 eV (28.4%) in 55 shifts of atoms at interfaces or defects (with the right sign in 50 of the 51 of 0.3 eV or more), 0.33 eV (12.1%) in 16 shifts between layers (with the right sign in 16 of the 16 of 0.3 eV or more) and 0.42 eV (42% of a typical shift of 1 eV) in 38 lines counted from another element's or from a metal's Fermi level. Our marks are 25% with nine right signs in ten for each of the first two groups, and 0.5 eV for the third. By those, the first misses. Without GeO₂'s values, whose miss led us to change Ge's PAW file, the first group was 0.29 eV (26.6%) off, and the first misses. 49 more measured values have no calculated one. A measured peak's assignment to a bonding is itself often inferred, and some were measured on another shell, as Ga's and Ge's 3d. Of the shifts in the first two groups, Ga's 6 were 0.39 eV (55%) off, too small. As a test of the frozen core, HSE06's shifts between gas molecules were set against all-electron ΔSCF in PySCF: Ga 2p was, on average over 2 shifts, 0.08 eV (5%) too large. Each value is one atom's, in one small model, and atoms of one bonding differ by a few tenths of an eV in a glass. The core is frozen but for the hole."}, {"for": ["50%: a vacancy of O, with 2 H (built at O65), 5.1 Å into the amorphous InGaZnO₄ from interface 1: Ga17, 2.3 Å from the defect's centre, with bonds to three O and one In"], "about": "XPS binding energies by ΔSCF in VASP 6.6.1, with plane waves to 420 eV and PAW potentials, in the screened hybrid HSE06, the meta-GGA r²SCAN and the GGA PBEsol, each self-consistent. A binding energy is the total energy with one core electron taken from one atom, less the ground state's, with the atoms held. The valence electrons relax about the hole. The hole is spherical and has no spin, and the other core electrons are frozen, so there are no multiplets, spin–orbit splittings, satellites or widths. The structures were relaxed beforehand in our DFT code's HSE06. The runs have the one k-point (¼, ¼, ¼). The electron leaves the cell, and the hole's periodic images are removed by this study's own solution of Komsa and Pasquarello's model, with the layers' calculated optical permittivities. That leaves a lone hole at its nearest interface, with the thick layer on each side going on for ever, and with any layer of under 8.5 Å between them as it is. No layer has free carriers. The defect has the lowest form that a search found near its site, from starts that were built by rule or proposed by learned potentials. It's named as it was built, and its bonds show what it became. Only a few of the added and near atoms have a hole. Most near ones were picked for a bond to an added atom or for the largest change of their potential in our DFT code, so they aren't typical. Each charge has the spin that a search for lower electronic states found in our DFT code, and keeps it with the hole. Of the charges that stayed at the defect, those given are up to three that HSE06 has lowest as the Fermi level crosses the upper half of the gap of amorphous InGaZnO₄, with the one at its top, and the neutral one of a bare O vacancy. None under −4 was tried, and those over +4 only for some impurities and added protons. The defect's own images are removed by that model too, with static permittivities, and its cell is lined up with the clean stack at the far atoms. Each binding energy is calculated as a difference from the same line in a gas. A shift uses no measured value. The valence edge of amorphous InGaZnO₄ is its bulk's, at the layer's middle in the clean stack, in each functional's own bands, and a crystal's includes spin–orbit coupling. Its distance from this cell's last filled level is our DFT code's, with r²SCAN's for PBEsol. A measurement from the Fermi level is higher by that level's height over the edge. Against measurements, this study's HSE06 values (r²SCAN's at metals) were off on average by 0.32 eV (28.4%) in 55 shifts of atoms at interfaces or defects (with the right sign in 50 of the 51 of 0.3 eV or more), 0.33 eV (12.1%) in 16 shifts between layers (with the right sign in 16 of the 16 of 0.3 eV or more) and 0.42 eV (42% of a typical shift of 1 eV) in 38 lines counted from another element's or from a metal's Fermi level. Our marks are 25% with nine right signs in ten for each of the first two groups, and 0.5 eV for the third. By those, the first misses. Without GeO₂'s values, whose miss led us to change Ge's PAW file, the first group was 0.29 eV (26.6%) off, and the first misses. 49 more measured values have no calculated one. A measured peak's assignment to a bonding is itself often inferred, and some were measured on another shell, as Ga's and Ge's 3d. Of the shifts in the first two groups, Ga's 6 were 0.39 eV (55%) off, too small. As a test of the frozen core, HSE06's shifts between gas molecules were set against all-electron ΔSCF in PySCF: Ga 2p was, on average over 2 shifts, 0.08 eV (5%) too large. Each value is one atom's, in one small model, and atoms of one bonding differ by a few tenths of an eV in a glass. The core is frozen but for the hole."}], "members": [{"member": "25%: a vacancy of O, with 2 H (built at O65), 5.9 Å into the amorphous InGa₃Zn₂O₈ from interface 2: Ga17, 2.2 Å from the defect's centre, with bonds to three O and one Ga", "note": "With the defect in charge +2, the passivant has left the vacancy's neighbours, and bonds only to O234 and O118; O121 lies 1.3 Å from its own site in the clean stack; 8 bonds beyond the defect's own atoms have formed or broken, so the changes include a rearrangement of the stack."}, {"member": "50%: a vacancy of O, with 2 H (built at O65), 5.1 Å into the amorphous InGaZnO₄ from interface 1: Ga17, 2.3 Å from the defect's centre, with bonds to three O and one In", "note": "With the defect in charge +2, the passivant has left the vacancy's neighbours, and bonds only to O121 and O132; 16 bonds beyond the defect's own atoms have formed or broken, so the changes include a rearrangement of the stack."}]}, {"quantity": "the change that the defect makes in an atom's In 3d binding energy, in eV, with the defect in charge +2", "methods_and_checks": [{"for": ["25%: a vacancy of O, with 2 H (built at O65), 5.9 Å into the amorphous InGa₃Zn₂O₈ from interface 2: In25, 3.0 Å from the defect's centre, with bonds to four O"], "about": "XPS binding energies by ΔSCF in VASP 6.6.1, with plane waves to 420 eV and PAW potentials, in the screened hybrid HSE06, the meta-GGA r²SCAN and the GGA PBEsol, each self-consistent. A binding energy is the total energy with one core electron taken from one atom, less the ground state's, with the atoms held. The valence electrons relax about the hole. The hole is spherical and has no spin, and the other core electrons are frozen, so there are no multiplets, spin–orbit splittings, satellites or widths. The structures were relaxed beforehand in our DFT code's HSE06. The runs have the one k-point (¼, ¼, ¼). The electron leaves the cell, and the hole's periodic images are removed by this study's own solution of Komsa and Pasquarello's model, with the layers' calculated optical permittivities. That leaves a lone hole at its nearest interface, with the thick layer on each side going on for ever, and with any layer of under 8.5 Å between them as it is. No layer has free carriers. The defect has the lowest form that a search found near its site, from starts that were built by rule or proposed by learned potentials. It's named as it was built, and its bonds show what it became. Only a few of the added and near atoms have a hole. Most near ones were picked for a bond to an added atom or for the largest change of their potential in our DFT code, so they aren't typical. Each charge has the spin that a search for lower electronic states found in our DFT code, and keeps it with the hole. Of the charges that stayed at the defect, those given are up to three that HSE06 has lowest as the Fermi level crosses the upper half of the gap of amorphous InGa₃Zn₂O₈, with the one at its top, and the neutral one of a bare O vacancy. None under −4 was tried, and those over +4 only for some impurities and added protons. The defect's own images are removed by that model too, with static permittivities, and its cell is lined up with the clean stack at the far atoms. Each binding energy is calculated as a difference from the same line in a gas. A shift uses no measured value. The valence edge of amorphous InGa₃Zn₂O₈ is its bulk's, at the layer's middle in the clean stack, in each functional's own bands, and a crystal's includes spin–orbit coupling. Its distance from this cell's last filled level is our DFT code's, with r²SCAN's for PBEsol. A measurement from the Fermi level is higher by that level's height over the edge. Against measurements, this study's HSE06 values (r²SCAN's at metals) were off on average by 0.32 eV (28.4%) in 55 shifts of atoms at interfaces or defects (with the right sign in 50 of the 51 of 0.3 eV or more), 0.33 eV (12.1%) in 16 shifts between layers (with the right sign in 16 of the 16 of 0.3 eV or more) and 0.42 eV (42% of a typical shift of 1 eV) in 38 lines counted from another element's or from a metal's Fermi level. Our marks are 25% with nine right signs in ten for each of the first two groups, and 0.5 eV for the third. By those, the first misses. Without GeO₂'s values, whose miss led us to change Ge's PAW file, the first group was 0.29 eV (26.6%) off, and the first misses. 49 more measured values have no calculated one. A measured peak's assignment to a bonding is itself often inferred, and some were measured on another shell, as Ga's and Ge's 3d. Of the shifts in the first two groups, In's 2 were 0.20 eV (41%) off, too small. As a test of the frozen core, HSE06's shifts between gas molecules were set against all-electron ΔSCF in PySCF: In 3d was, in one shift, within 0.01 eV (1%). Each value is one atom's, in one small model, and atoms of one bonding differ by a few tenths of an eV in a glass. The core is frozen but for the hole."}, {"for": ["50%: a vacancy of O, with 2 H (built at O65), 5.1 Å into the amorphous InGaZnO₄ from interface 1: In25, 3.3 Å from the defect's centre, with bonds to three O and one Ga"], "about": "XPS binding energies by ΔSCF in VASP 6.6.1, with plane waves to 420 eV and PAW potentials, in the screened hybrid HSE06, the meta-GGA r²SCAN and the GGA PBEsol, each self-consistent. A binding energy is the total energy with one core electron taken from one atom, less the ground state's, with the atoms held. The valence electrons relax about the hole. The hole is spherical and has no spin, and the other core electrons are frozen, so there are no multiplets, spin–orbit splittings, satellites or widths. The structures were relaxed beforehand in our DFT code's HSE06. The runs have the one k-point (¼, ¼, ¼). The electron leaves the cell, and the hole's periodic images are removed by this study's own solution of Komsa and Pasquarello's model, with the layers' calculated optical permittivities. That leaves a lone hole at its nearest interface, with the thick layer on each side going on for ever, and with any layer of under 8.5 Å between them as it is. No layer has free carriers. The defect has the lowest form that a search found near its site, from starts that were built by rule or proposed by learned potentials. It's named as it was built, and its bonds show what it became. Only a few of the added and near atoms have a hole. Most near ones were picked for a bond to an added atom or for the largest change of their potential in our DFT code, so they aren't typical. Each charge has the spin that a search for lower electronic states found in our DFT code, and keeps it with the hole. Of the charges that stayed at the defect, those given are up to three that HSE06 has lowest as the Fermi level crosses the upper half of the gap of amorphous InGaZnO₄, with the one at its top, and the neutral one of a bare O vacancy. None under −4 was tried, and those over +4 only for some impurities and added protons. The defect's own images are removed by that model too, with static permittivities, and its cell is lined up with the clean stack at the far atoms. Each binding energy is calculated as a difference from the same line in a gas. A shift uses no measured value. The valence edge of amorphous InGaZnO₄ is its bulk's, at the layer's middle in the clean stack, in each functional's own bands, and a crystal's includes spin–orbit coupling. Its distance from this cell's last filled level is our DFT code's, with r²SCAN's for PBEsol. A measurement from the Fermi level is higher by that level's height over the edge. Against measurements, this study's HSE06 values (r²SCAN's at metals) were off on average by 0.32 eV (28.4%) in 55 shifts of atoms at interfaces or defects (with the right sign in 50 of the 51 of 0.3 eV or more), 0.33 eV (12.1%) in 16 shifts between layers (with the right sign in 16 of the 16 of 0.3 eV or more) and 0.42 eV (42% of a typical shift of 1 eV) in 38 lines counted from another element's or from a metal's Fermi level. Our marks are 25% with nine right signs in ten for each of the first two groups, and 0.5 eV for the third. By those, the first misses. Without GeO₂'s values, whose miss led us to change Ge's PAW file, the first group was 0.29 eV (26.6%) off, and the first misses. 49 more measured values have no calculated one. A measured peak's assignment to a bonding is itself often inferred, and some were measured on another shell, as Ga's and Ge's 3d. Of the shifts in the first two groups, In's 2 were 0.20 eV (41%) off, too small. As a test of the frozen core, HSE06's shifts between gas molecules were set against all-electron ΔSCF in PySCF: In 3d was, in one shift, within 0.01 eV (1%). Each value is one atom's, in one small model, and atoms of one bonding differ by a few tenths of an eV in a glass. The core is frozen but for the hole."}], "members": [{"member": "25%: a vacancy of O, with 2 H (built at O65), 5.9 Å into the amorphous InGa₃Zn₂O₈ from interface 2: In25, 3.0 Å from the defect's centre, with bonds to four O", "note": "With the defect in charge +2, the passivant has left the vacancy's neighbours, and bonds only to O234 and O118; O121 lies 1.3 Å from its own site in the clean stack; 8 bonds beyond the defect's own atoms have formed or broken, so the changes include a rearrangement of the stack."}, {"member": "50%: a vacancy of O, with 2 H (built at O65), 5.1 Å into the amorphous InGaZnO₄ from interface 1: In25, 3.3 Å from the defect's centre, with bonds to three O and one Ga", "note": "With the defect in charge +2, the passivant has left the vacancy's neighbours, and bonds only to O121 and O132; 16 bonds beyond the defect's own atoms have formed or broken, so the changes include a rearrangement of the stack.", "PBEsol": 0.4}]}, {"quantity": "the change that the defect makes in an atom's O 1s binding energy, in eV, with the defect in charge +2", "methods_and_checks": [{"for": ["25%: a vacancy of O, with 2 H (built at O65), 5.9 Å into the amorphous InGa₃Zn₂O₈ from interface 2: O121, 3.8 Å from the defect's centre, with bonds to two Ga and one Zn", "25%: a vacancy of O, with 2 H (built at O65), 5.9 Å into the amorphous InGa₃Zn₂O₈ from interface 2: O234, bonded to the added H, with bonds to two Ga and one H"], "about": "XPS binding energies by ΔSCF in VASP 6.6.1, with plane waves to 420 eV and PAW potentials, in the screened hybrid HSE06, the meta-GGA r²SCAN and the GGA PBEsol, each self-consistent. A binding energy is the total energy with one core electron taken from one atom, less the ground state's, with the atoms held. The valence electrons relax about the hole. The hole is spherical and has no spin, and the other core electrons are frozen, so there are no multiplets, spin–orbit splittings, satellites or widths. The structures were relaxed beforehand in our DFT code's HSE06. The runs have the one k-point (¼, ¼, ¼). The electron leaves the cell, and the hole's periodic images are removed by this study's own solution of Komsa and Pasquarello's model, with the layers' calculated optical permittivities. That leaves a lone hole at its nearest interface, with the thick layer on each side going on for ever, and with any layer of under 8.5 Å between them as it is. No layer has free carriers. The defect has the lowest form that a search found near its site, from starts that were built by rule or proposed by learned potentials. It's named as it was built, and its bonds show what it became. Only a few of the added and near atoms have a hole. Most near ones were picked for a bond to an added atom or for the largest change of their potential in our DFT code, so they aren't typical. Each charge has the spin that a search for lower electronic states found in our DFT code, and keeps it with the hole. Of the charges that stayed at the defect, those given are up to three that HSE06 has lowest as the Fermi level crosses the upper half of the gap of amorphous InGa₃Zn₂O₈, with the one at its top, and the neutral one of a bare O vacancy. None under −4 was tried, and those over +4 only for some impurities and added protons. The defect's own images are removed by that model too, with static permittivities, and its cell is lined up with the clean stack at the far atoms. Each binding energy is calculated as a difference from the same line in a gas, and put on an absolute scale by the measured O 1s at 539.9 eV in H₂O (as given in Huang, J. Chem. Theory Comput., 20, 7990, 2024). A shift uses no measured value. The valence edge of amorphous InGa₃Zn₂O₈ is its bulk's, at the layer's middle in the clean stack, in each functional's own bands, and a crystal's includes spin–orbit coupling. Its distance from this cell's last filled level is our DFT code's, with r²SCAN's for PBEsol. A measurement from the Fermi level is higher by that level's height over the edge. Against measurements, this study's HSE06 values (r²SCAN's at metals) were off on average by 0.32 eV (28.4%) in 55 shifts of atoms at interfaces or defects (with the right sign in 50 of the 51 of 0.3 eV or more), 0.33 eV (12.1%) in 16 shifts between layers (with the right sign in 16 of the 16 of 0.3 eV or more) and 0.42 eV (42% of a typical shift of 1 eV) in 38 lines counted from another element's or from a metal's Fermi level. Our marks are 25% with nine right signs in ten for each of the first two groups, and 0.5 eV for the third. By those, the first misses. Without GeO₂'s values, whose miss led us to change Ge's PAW file, the first group was 0.29 eV (26.6%) off, and the first misses. 49 more measured values have no calculated one. A measured peak's assignment to a bonding is itself often inferred, and some were measured on another shell, as Ga's and Ge's 3d. Of the shifts in the first two groups, O's 12 were 0.50 eV (32.1%) off. As a test of the frozen core, HSE06's shifts between gas molecules were set against all-electron ΔSCF in PySCF: O 1s was, on average over 15 shifts, 0.02 eV (1%) off. Each value is one atom's, in one small model, and atoms of one bonding differ by a few tenths of an eV in a glass. The core is frozen but for the hole."}, {"for": ["50%: a vacancy of O, with 2 H (built at O65), 5.1 Å into the amorphous InGaZnO₄ from interface 1: O105, 4.5 Å from the defect's centre, with bonds to two Ga, one In and one Zn", "50%: a vacancy of O, with 2 H (built at O65), 5.1 Å into the amorphous InGaZnO₄ from interface 1: O121, bonded to the added H, with bonds to one Ga, one H, one In and one Zn"], "about": "XPS binding energies by ΔSCF in VASP 6.6.1, with plane waves to 420 eV and PAW potentials, in the screened hybrid HSE06, the meta-GGA r²SCAN and the GGA PBEsol, each self-consistent. A binding energy is the total energy with one core electron taken from one atom, less the ground state's, with the atoms held. The valence electrons relax about the hole. The hole is spherical and has no spin, and the other core electrons are frozen, so there are no multiplets, spin–orbit splittings, satellites or widths. The structures were relaxed beforehand in our DFT code's HSE06. The runs have the one k-point (¼, ¼, ¼). The electron leaves the cell, and the hole's periodic images are removed by this study's own solution of Komsa and Pasquarello's model, with the layers' calculated optical permittivities. That leaves a lone hole at its nearest interface, with the thick layer on each side going on for ever, and with any layer of under 8.5 Å between them as it is. No layer has free carriers. The defect has the lowest form that a search found near its site, from starts that were built by rule or proposed by learned potentials. It's named as it was built, and its bonds show what it became. Only a few of the added and near atoms have a hole. Most near ones were picked for a bond to an added atom or for the largest change of their potential in our DFT code, so they aren't typical. Each charge has the spin that a search for lower electronic states found in our DFT code, and keeps it with the hole. Of the charges that stayed at the defect, those given are up to three that HSE06 has lowest as the Fermi level crosses the upper half of the gap of amorphous InGaZnO₄, with the one at its top, and the neutral one of a bare O vacancy. None under −4 was tried, and those over +4 only for some impurities and added protons. The defect's own images are removed by that model too, with static permittivities, and its cell is lined up with the clean stack at the far atoms. Each binding energy is calculated as a difference from the same line in a gas, and put on an absolute scale by the measured O 1s at 539.9 eV in H₂O (as given in Huang, J. Chem. Theory Comput., 20, 7990, 2024). A shift uses no measured value. The valence edge of amorphous InGaZnO₄ is its bulk's, at the layer's middle in the clean stack, in each functional's own bands, and a crystal's includes spin–orbit coupling. Its distance from this cell's last filled level is our DFT code's, with r²SCAN's for PBEsol. A measurement from the Fermi level is higher by that level's height over the edge. Against measurements, this study's HSE06 values (r²SCAN's at metals) were off on average by 0.32 eV (28.4%) in 55 shifts of atoms at interfaces or defects (with the right sign in 50 of the 51 of 0.3 eV or more), 0.33 eV (12.1%) in 16 shifts between layers (with the right sign in 16 of the 16 of 0.3 eV or more) and 0.42 eV (42% of a typical shift of 1 eV) in 38 lines counted from another element's or from a metal's Fermi level. Our marks are 25% with nine right signs in ten for each of the first two groups, and 0.5 eV for the third. By those, the first misses. Without GeO₂'s values, whose miss led us to change Ge's PAW file, the first group was 0.29 eV (26.6%) off, and the first misses. 49 more measured values have no calculated one. A measured peak's assignment to a bonding is itself often inferred, and some were measured on another shell, as Ga's and Ge's 3d. Of the shifts in the first two groups, O's 12 were 0.50 eV (32.1%) off. As a test of the frozen core, HSE06's shifts between gas molecules were set against all-electron ΔSCF in PySCF: O 1s was, on average over 15 shifts, 0.02 eV (1%) off. Each value is one atom's, in one small model, and atoms of one bonding differ by a few tenths of an eV in a glass. The core is frozen but for the hole."}], "members": [{"member": "25%: a vacancy of O, with 2 H (built at O65), 5.9 Å into the amorphous InGa₃Zn₂O₈ from interface 2: O121, 3.8 Å from the defect's centre, with bonds to two Ga and one Zn", "note": "With the defect in charge +2, the passivant has left the vacancy's neighbours, and bonds only to O234 and O118; O121 lies 1.3 Å from its own site in the clean stack; 8 bonds beyond the defect's own atoms have formed or broken, so the changes include a rearrangement of the stack."}, {"member": "25%: a vacancy of O, with 2 H (built at O65), 5.9 Å into the amorphous InGa₃Zn₂O₈ from interface 2: O234, bonded to the added H, with bonds to two Ga and one H", "note": "With the defect in charge +2, the passivant has left the vacancy's neighbours, and bonds only to O234 and O118; O121 lies 1.3 Å from its own site in the clean stack; 8 bonds beyond the defect's own atoms have formed or broken, so the changes include a rearrangement of the stack."}, {"member": "50%: a vacancy of O, with 2 H (built at O65), 5.1 Å into the amorphous InGaZnO₄ from interface 1: O105, 4.5 Å from the defect's centre, with bonds to two Ga, one In and one Zn", "note": "With the defect in charge +2, the passivant has left the vacancy's neighbours, and bonds only to O121 and O132; 16 bonds beyond the defect's own atoms have formed or broken, so the changes include a rearrangement of the stack."}, {"member": "50%: a vacancy of O, with 2 H (built at O65), 5.1 Å into the amorphous InGaZnO₄ from interface 1: O121, bonded to the added H, with bonds to one Ga, one H, one In and one Zn", "note": "With the defect in charge +2, the passivant has left the vacancy's neighbours, and bonds only to O121 and O132; 16 bonds beyond the defect's own atoms have formed or broken, so the changes include a rearrangement of the stack."}]}, {"quantity": "the change that the defect makes in an atom's Ga 2p binding energy, in eV, with the defect in charge +4", "methods_and_checks": [{"for": ["25%: a vacancy of O, with 2 H (built at O65), 6.2 Å into the amorphous InGa₃Zn₂O₈ from interface 1: Ga17, 2.5 Å from the defect's centre, with bonds to five O"], "about": "XPS binding energies by ΔSCF in VASP 6.6.1, with plane waves to 420 eV and PAW potentials, in the screened hybrid HSE06, the meta-GGA r²SCAN and the GGA PBEsol, each self-consistent. A binding energy is the total energy with one core electron taken from one atom, less the ground state's, with the atoms held. The valence electrons relax about the hole. The hole is spherical and has no spin, and the other core electrons are frozen, so there are no multiplets, spin–orbit splittings, satellites or widths. The structures were relaxed beforehand in our DFT code's HSE06. The runs have the one k-point (¼, ¼, ¼). The electron leaves the cell, and the hole's periodic images are removed by this study's own solution of Komsa and Pasquarello's model, with the layers' calculated optical permittivities. That leaves a lone hole at its nearest interface, with the thick layer on each side going on for ever, and with any layer of under 8.5 Å between them as it is. No layer has free carriers. The defect has the lowest form that a search found near its site, from starts that were built by rule or proposed by learned potentials. It's named as it was built, and its bonds show what it became. Only a few of the added and near atoms have a hole. Most near ones were picked for a bond to an added atom or for the largest change of their potential in our DFT code, so they aren't typical. Each charge has the spin that a search for lower electronic states found in our DFT code, and keeps it with the hole. Of the charges that stayed at the defect, those given are up to three that HSE06 has lowest as the Fermi level crosses the upper half of the gap of amorphous InGa₃Zn₂O₈, with the one at its top, and the neutral one of a bare O vacancy. None under −4 was tried, and those over +4 only for some impurities and added protons. The defect's own images are removed by that model too, with static permittivities, and its cell is lined up with the clean stack at the far atoms. Each binding energy is calculated as a difference from the same line in a gas. A shift uses no measured value. The valence edge of amorphous InGa₃Zn₂O₈ is its bulk's, at the layer's middle in the clean stack, in each functional's own bands, and a crystal's includes spin–orbit coupling. Its distance from this cell's last filled level is our DFT code's, with r²SCAN's for PBEsol. A measurement from the Fermi level is higher by that level's height over the edge. Against measurements, this study's HSE06 values (r²SCAN's at metals) were off on average by 0.32 eV (28.4%) in 55 shifts of atoms at interfaces or defects (with the right sign in 50 of the 51 of 0.3 eV or more), 0.33 eV (12.1%) in 16 shifts between layers (with the right sign in 16 of the 16 of 0.3 eV or more) and 0.42 eV (42% of a typical shift of 1 eV) in 38 lines counted from another element's or from a metal's Fermi level. Our marks are 25% with nine right signs in ten for each of the first two groups, and 0.5 eV for the third. By those, the first misses. Without GeO₂'s values, whose miss led us to change Ge's PAW file, the first group was 0.29 eV (26.6%) off, and the first misses. 49 more measured values have no calculated one. A measured peak's assignment to a bonding is itself often inferred, and some were measured on another shell, as Ga's and Ge's 3d. Of the shifts in the first two groups, Ga's 6 were 0.39 eV (55%) off, too small. As a test of the frozen core, HSE06's shifts between gas molecules were set against all-electron ΔSCF in PySCF: Ga 2p was, on average over 2 shifts, 0.08 eV (5%) too large. Each value is one atom's, in one small model, and atoms of one bonding differ by a few tenths of an eV in a glass. The core is frozen but for the hole."}, {"for": ["50%: a vacancy of O, with 2 H (built at O65), 5.5 Å into the amorphous InGaZnO₄ from interface 1: Ga17, 2.4 Å from the defect's centre, with bonds to four O"], "about": "XPS binding energies by ΔSCF in VASP 6.6.1, with plane waves to 420 eV and PAW potentials, in the screened hybrid HSE06, the meta-GGA r²SCAN and the GGA PBEsol, each self-consistent. A binding energy is the total energy with one core electron taken from one atom, less the ground state's, with the atoms held. The valence electrons relax about the hole. The hole is spherical and has no spin, and the other core electrons are frozen, so there are no multiplets, spin–orbit splittings, satellites or widths. The structures were relaxed beforehand in our DFT code's HSE06. The runs have the one k-point (¼, ¼, ¼). The electron leaves the cell, and the hole's periodic images are removed by this study's own solution of Komsa and Pasquarello's model, with the layers' calculated optical permittivities. That leaves a lone hole at its nearest interface, with the thick layer on each side going on for ever, and with any layer of under 8.5 Å between them as it is. No layer has free carriers. The defect has the lowest form that a search found near its site, from starts that were built by rule or proposed by learned potentials. It's named as it was built, and its bonds show what it became. Only a few of the added and near atoms have a hole. Most near ones were picked for a bond to an added atom or for the largest change of their potential in our DFT code, so they aren't typical. Each charge has the spin that a search for lower electronic states found in our DFT code, and keeps it with the hole. Of the charges that stayed at the defect, those given are up to three that HSE06 has lowest as the Fermi level crosses the upper half of the gap of amorphous InGaZnO₄, with the one at its top, and the neutral one of a bare O vacancy. None under −4 was tried, and those over +4 only for some impurities and added protons. The defect's own images are removed by that model too, with static permittivities, and its cell is lined up with the clean stack at the far atoms. Each binding energy is calculated as a difference from the same line in a gas. A shift uses no measured value. The valence edge of amorphous InGaZnO₄ is its bulk's, at the layer's middle in the clean stack, in each functional's own bands, and a crystal's includes spin–orbit coupling. Its distance from this cell's last filled level is our DFT code's, with r²SCAN's for PBEsol. A measurement from the Fermi level is higher by that level's height over the edge. Against measurements, this study's HSE06 values (r²SCAN's at metals) were off on average by 0.32 eV (28.4%) in 55 shifts of atoms at interfaces or defects (with the right sign in 50 of the 51 of 0.3 eV or more), 0.33 eV (12.1%) in 16 shifts between layers (with the right sign in 16 of the 16 of 0.3 eV or more) and 0.42 eV (42% of a typical shift of 1 eV) in 38 lines counted from another element's or from a metal's Fermi level. Our marks are 25% with nine right signs in ten for each of the first two groups, and 0.5 eV for the third. By those, the first misses. Without GeO₂'s values, whose miss led us to change Ge's PAW file, the first group was 0.29 eV (26.6%) off, and the first misses. 49 more measured values have no calculated one. A measured peak's assignment to a bonding is itself often inferred, and some were measured on another shell, as Ga's and Ge's 3d. Of the shifts in the first two groups, Ga's 6 were 0.39 eV (55%) off, too small. As a test of the frozen core, HSE06's shifts between gas molecules were set against all-electron ΔSCF in PySCF: Ga 2p was, on average over 2 shifts, 0.08 eV (5%) too large. Each value is one atom's, in one small model, and atoms of one bonding differ by a few tenths of an eV in a glass. The core is frozen but for the hole."}], "members": [{"member": "25%: a vacancy of O, with 2 H (built at O65), 6.2 Å into the amorphous InGa₃Zn₂O₈ from interface 1: Ga17, 2.5 Å from the defect's centre, with bonds to five O", "note": "With the defect in charge +4, the passivant has left the vacancy's neighbours, and bonds only to O121 and O116; a neighbouring O has moved into the vacant site; O121 lies 2.5 Å from its own site in the clean stack; Ga17 lies 1.5 Å from its own site in the clean stack; O121 has moved onto the site of O65; 19 bonds beyond the defect's own atoms have formed or broken, so the changes include a rearrangement of the stack."}, {"member": "50%: a vacancy of O, with 2 H (built at O65), 5.5 Å into the amorphous InGaZnO₄ from interface 1: Ga17, 2.4 Å from the defect's centre, with bonds to four O", "note": "With the defect in charge +4, the passivant has left the vacancy's neighbours, and bonds only to O105 and O121; O121 lies 2.0 Å from its own site in the clean stack; In25 lies 1.5 Å from its own site in the clean stack; 27 bonds beyond the defect's own atoms have formed or broken, so the changes include a rearrangement of the stack."}]}, {"quantity": "the change that the defect makes in an atom's In 3d binding energy, in eV, with the defect in charge +4", "methods_and_checks": [{"for": ["25%: a vacancy of O, with 2 H (built at O65), 6.2 Å into the amorphous InGa₃Zn₂O₈ from interface 1: In25, 3.0 Å from the defect's centre, with bonds to four O"], "about": "XPS binding energies by ΔSCF in VASP 6.6.1, with plane waves to 420 eV and PAW potentials, in the screened hybrid HSE06, the meta-GGA r²SCAN and the GGA PBEsol, each self-consistent. A binding energy is the total energy with one core electron taken from one atom, less the ground state's, with the atoms held. The valence electrons relax about the hole. The hole is spherical and has no spin, and the other core electrons are frozen, so there are no multiplets, spin–orbit splittings, satellites or widths. The structures were relaxed beforehand in our DFT code's HSE06. The runs have the one k-point (¼, ¼, ¼). The electron leaves the cell, and the hole's periodic images are removed by this study's own solution of Komsa and Pasquarello's model, with the layers' calculated optical permittivities. That leaves a lone hole at its nearest interface, with the thick layer on each side going on for ever, and with any layer of under 8.5 Å between them as it is. No layer has free carriers. The defect has the lowest form that a search found near its site, from starts that were built by rule or proposed by learned potentials. It's named as it was built, and its bonds show what it became. Only a few of the added and near atoms have a hole. Most near ones were picked for a bond to an added atom or for the largest change of their potential in our DFT code, so they aren't typical. Each charge has the spin that a search for lower electronic states found in our DFT code, and keeps it with the hole. Of the charges that stayed at the defect, those given are up to three that HSE06 has lowest as the Fermi level crosses the upper half of the gap of amorphous InGa₃Zn₂O₈, with the one at its top, and the neutral one of a bare O vacancy. None under −4 was tried, and those over +4 only for some impurities and added protons. The defect's own images are removed by that model too, with static permittivities, and its cell is lined up with the clean stack at the far atoms. Each binding energy is calculated as a difference from the same line in a gas. A shift uses no measured value. The valence edge of amorphous InGa₃Zn₂O₈ is its bulk's, at the layer's middle in the clean stack, in each functional's own bands, and a crystal's includes spin–orbit coupling. Its distance from this cell's last filled level is our DFT code's, with r²SCAN's for PBEsol. A measurement from the Fermi level is higher by that level's height over the edge. Against measurements, this study's HSE06 values (r²SCAN's at metals) were off on average by 0.32 eV (28.4%) in 55 shifts of atoms at interfaces or defects (with the right sign in 50 of the 51 of 0.3 eV or more), 0.33 eV (12.1%) in 16 shifts between layers (with the right sign in 16 of the 16 of 0.3 eV or more) and 0.42 eV (42% of a typical shift of 1 eV) in 38 lines counted from another element's or from a metal's Fermi level. Our marks are 25% with nine right signs in ten for each of the first two groups, and 0.5 eV for the third. By those, the first misses. Without GeO₂'s values, whose miss led us to change Ge's PAW file, the first group was 0.29 eV (26.6%) off, and the first misses. 49 more measured values have no calculated one. A measured peak's assignment to a bonding is itself often inferred, and some were measured on another shell, as Ga's and Ge's 3d. Of the shifts in the first two groups, In's 2 were 0.20 eV (41%) off, too small. As a test of the frozen core, HSE06's shifts between gas molecules were set against all-electron ΔSCF in PySCF: In 3d was, in one shift, within 0.01 eV (1%). Each value is one atom's, in one small model, and atoms of one bonding differ by a few tenths of an eV in a glass. The core is frozen but for the hole."}, {"for": ["50%: a vacancy of O, with 2 H (built at O65), 5.5 Å into the amorphous InGaZnO₄ from interface 1: In25, 4.8 Å from the defect's centre, with bonds to four O"], "about": "XPS binding energies by ΔSCF in VASP 6.6.1, with plane waves to 420 eV and PAW potentials, in the screened hybrid HSE06, the meta-GGA r²SCAN and the GGA PBEsol, each self-consistent. A binding energy is the total energy with one core electron taken from one atom, less the ground state's, with the atoms held. The valence electrons relax about the hole. The hole is spherical and has no spin, and the other core electrons are frozen, so there are no multiplets, spin–orbit splittings, satellites or widths. The structures were relaxed beforehand in our DFT code's HSE06. The runs have the one k-point (¼, ¼, ¼). The electron leaves the cell, and the hole's periodic images are removed by this study's own solution of Komsa and Pasquarello's model, with the layers' calculated optical permittivities. That leaves a lone hole at its nearest interface, with the thick layer on each side going on for ever, and with any layer of under 8.5 Å between them as it is. No layer has free carriers. The defect has the lowest form that a search found near its site, from starts that were built by rule or proposed by learned potentials. It's named as it was built, and its bonds show what it became. Only a few of the added and near atoms have a hole. Most near ones were picked for a bond to an added atom or for the largest change of their potential in our DFT code, so they aren't typical. Each charge has the spin that a search for lower electronic states found in our DFT code, and keeps it with the hole. Of the charges that stayed at the defect, those given are up to three that HSE06 has lowest as the Fermi level crosses the upper half of the gap of amorphous InGaZnO₄, with the one at its top, and the neutral one of a bare O vacancy. None under −4 was tried, and those over +4 only for some impurities and added protons. The defect's own images are removed by that model too, with static permittivities, and its cell is lined up with the clean stack at the far atoms. Each binding energy is calculated as a difference from the same line in a gas. A shift uses no measured value. The valence edge of amorphous InGaZnO₄ is its bulk's, at the layer's middle in the clean stack, in each functional's own bands, and a crystal's includes spin–orbit coupling. Its distance from this cell's last filled level is our DFT code's, with r²SCAN's for PBEsol. A measurement from the Fermi level is higher by that level's height over the edge. Against measurements, this study's HSE06 values (r²SCAN's at metals) were off on average by 0.32 eV (28.4%) in 55 shifts of atoms at interfaces or defects (with the right sign in 50 of the 51 of 0.3 eV or more), 0.33 eV (12.1%) in 16 shifts between layers (with the right sign in 16 of the 16 of 0.3 eV or more) and 0.42 eV (42% of a typical shift of 1 eV) in 38 lines counted from another element's or from a metal's Fermi level. Our marks are 25% with nine right signs in ten for each of the first two groups, and 0.5 eV for the third. By those, the first misses. Without GeO₂'s values, whose miss led us to change Ge's PAW file, the first group was 0.29 eV (26.6%) off, and the first misses. 49 more measured values have no calculated one. A measured peak's assignment to a bonding is itself often inferred, and some were measured on another shell, as Ga's and Ge's 3d. Of the shifts in the first two groups, In's 2 were 0.20 eV (41%) off, too small. As a test of the frozen core, HSE06's shifts between gas molecules were set against all-electron ΔSCF in PySCF: In 3d was, in one shift, within 0.01 eV (1%). Each value is one atom's, in one small model, and atoms of one bonding differ by a few tenths of an eV in a glass. The core is frozen but for the hole."}], "members": [{"member": "25%: a vacancy of O, with 2 H (built at O65), 6.2 Å into the amorphous InGa₃Zn₂O₈ from interface 1: In25, 3.0 Å from the defect's centre, with bonds to four O", "note": "With the defect in charge +4, the passivant has left the vacancy's neighbours, and bonds only to O121 and O116; a neighbouring O has moved into the vacant site; O121 lies 2.5 Å from its own site in the clean stack; Ga17 lies 1.5 Å from its own site in the clean stack; O121 has moved onto the site of O65; 19 bonds beyond the defect's own atoms have formed or broken, so the changes include a rearrangement of the stack."}, {"member": "50%: a vacancy of O, with 2 H (built at O65), 5.5 Å into the amorphous InGaZnO₄ from interface 1: In25, 4.8 Å from the defect's centre, with bonds to four O", "note": "With the defect in charge +4, the passivant has left the vacancy's neighbours, and bonds only to O105 and O121; O121 lies 2.0 Å from its own site in the clean stack; In25 lies 1.5 Å from its own site in the clean stack; 27 bonds beyond the defect's own atoms have formed or broken, so the changes include a rearrangement of the stack.", "PBEsol": 0.9}]}, {"quantity": "the change that the defect makes in an atom's O 1s binding energy, in eV, with the defect in charge +4", "methods_and_checks": [{"for": ["25%: a vacancy of O, with 2 H (built at O65), 6.2 Å into the amorphous InGa₃Zn₂O₈ from interface 1: O121, bonded to the added H, with bonds to one Ga and one H", "25%: a vacancy of O, with 2 H (built at O65), 6.2 Å into the amorphous InGa₃Zn₂O₈ from interface 1: O234, 3.7 Å from the defect's centre, with bonds to three Ga"], "about": "XPS binding energies by ΔSCF in VASP 6.6.1, with plane waves to 420 eV and PAW potentials, in the screened hybrid HSE06, the meta-GGA r²SCAN and the GGA PBEsol, each self-consistent. A binding energy is the total energy with one core electron taken from one atom, less the ground state's, with the atoms held. The valence electrons relax about the hole. The hole is spherical and has no spin, and the other core electrons are frozen, so there are no multiplets, spin–orbit splittings, satellites or widths. The structures were relaxed beforehand in our DFT code's HSE06. The runs have the one k-point (¼, ¼, ¼). The electron leaves the cell, and the hole's periodic images are removed by this study's own solution of Komsa and Pasquarello's model, with the layers' calculated optical permittivities. That leaves a lone hole at its nearest interface, with the thick layer on each side going on for ever, and with any layer of under 8.5 Å between them as it is. No layer has free carriers. The defect has the lowest form that a search found near its site, from starts that were built by rule or proposed by learned potentials. It's named as it was built, and its bonds show what it became. Only a few of the added and near atoms have a hole. Most near ones were picked for a bond to an added atom or for the largest change of their potential in our DFT code, so they aren't typical. Each charge has the spin that a search for lower electronic states found in our DFT code, and keeps it with the hole. Of the charges that stayed at the defect, those given are up to three that HSE06 has lowest as the Fermi level crosses the upper half of the gap of amorphous InGa₃Zn₂O₈, with the one at its top, and the neutral one of a bare O vacancy. None under −4 was tried, and those over +4 only for some impurities and added protons. The defect's own images are removed by that model too, with static permittivities, and its cell is lined up with the clean stack at the far atoms. Each binding energy is calculated as a difference from the same line in a gas, and put on an absolute scale by the measured O 1s at 539.9 eV in H₂O (as given in Huang, J. Chem. Theory Comput., 20, 7990, 2024). A shift uses no measured value. The valence edge of amorphous InGa₃Zn₂O₈ is its bulk's, at the layer's middle in the clean stack, in each functional's own bands, and a crystal's includes spin–orbit coupling. Its distance from this cell's last filled level is our DFT code's, with r²SCAN's for PBEsol. A measurement from the Fermi level is higher by that level's height over the edge. Against measurements, this study's HSE06 values (r²SCAN's at metals) were off on average by 0.32 eV (28.4%) in 55 shifts of atoms at interfaces or defects (with the right sign in 50 of the 51 of 0.3 eV or more), 0.33 eV (12.1%) in 16 shifts between layers (with the right sign in 16 of the 16 of 0.3 eV or more) and 0.42 eV (42% of a typical shift of 1 eV) in 38 lines counted from another element's or from a metal's Fermi level. Our marks are 25% with nine right signs in ten for each of the first two groups, and 0.5 eV for the third. By those, the first misses. Without GeO₂'s values, whose miss led us to change Ge's PAW file, the first group was 0.29 eV (26.6%) off, and the first misses. 49 more measured values have no calculated one. A measured peak's assignment to a bonding is itself often inferred, and some were measured on another shell, as Ga's and Ge's 3d. Of the shifts in the first two groups, O's 12 were 0.50 eV (32.1%) off. As a test of the frozen core, HSE06's shifts between gas molecules were set against all-electron ΔSCF in PySCF: O 1s was, on average over 15 shifts, 0.02 eV (1%) off. Each value is one atom's, in one small model, and atoms of one bonding differ by a few tenths of an eV in a glass. The core is frozen but for the hole."}, {"for": ["50%: a vacancy of O, with 2 H (built at O65), 5.5 Å into the amorphous InGaZnO₄ from interface 1: O105, bonded to the added H, with bonds to one Ga, one H, one In and one Zn", "50%: a vacancy of O, with 2 H (built at O65), 5.5 Å into the amorphous InGaZnO₄ from interface 1: O121, bonded to the added H, with bonds to one Ga, one H and one Zn"], "about": "XPS binding energies by ΔSCF in VASP 6.6.1, with plane waves to 420 eV and PAW potentials, in the screened hybrid HSE06, the meta-GGA r²SCAN and the GGA PBEsol, each self-consistent. A binding energy is the total energy with one core electron taken from one atom, less the ground state's, with the atoms held. The valence electrons relax about the hole. The hole is spherical and has no spin, and the other core electrons are frozen, so there are no multiplets, spin–orbit splittings, satellites or widths. The structures were relaxed beforehand in our DFT code's HSE06. The runs have the one k-point (¼, ¼, ¼). The electron leaves the cell, and the hole's periodic images are removed by this study's own solution of Komsa and Pasquarello's model, with the layers' calculated optical permittivities. That leaves a lone hole at its nearest interface, with the thick layer on each side going on for ever, and with any layer of under 8.5 Å between them as it is. No layer has free carriers. The defect has the lowest form that a search found near its site, from starts that were built by rule or proposed by learned potentials. It's named as it was built, and its bonds show what it became. Only a few of the added and near atoms have a hole. Most near ones were picked for a bond to an added atom or for the largest change of their potential in our DFT code, so they aren't typical. Each charge has the spin that a search for lower electronic states found in our DFT code, and keeps it with the hole. Of the charges that stayed at the defect, those given are up to three that HSE06 has lowest as the Fermi level crosses the upper half of the gap of amorphous InGaZnO₄, with the one at its top, and the neutral one of a bare O vacancy. None under −4 was tried, and those over +4 only for some impurities and added protons. The defect's own images are removed by that model too, with static permittivities, and its cell is lined up with the clean stack at the far atoms. Each binding energy is calculated as a difference from the same line in a gas, and put on an absolute scale by the measured O 1s at 539.9 eV in H₂O (as given in Huang, J. Chem. Theory Comput., 20, 7990, 2024). A shift uses no measured value. The valence edge of amorphous InGaZnO₄ is its bulk's, at the layer's middle in the clean stack, in each functional's own bands, and a crystal's includes spin–orbit coupling. Its distance from this cell's last filled level is our DFT code's, with r²SCAN's for PBEsol. A measurement from the Fermi level is higher by that level's height over the edge. Against measurements, this study's HSE06 values (r²SCAN's at metals) were off on average by 0.32 eV (28.4%) in 55 shifts of atoms at interfaces or defects (with the right sign in 50 of the 51 of 0.3 eV or more), 0.33 eV (12.1%) in 16 shifts between layers (with the right sign in 16 of the 16 of 0.3 eV or more) and 0.42 eV (42% of a typical shift of 1 eV) in 38 lines counted from another element's or from a metal's Fermi level. Our marks are 25% with nine right signs in ten for each of the first two groups, and 0.5 eV for the third. By those, the first misses. Without GeO₂'s values, whose miss led us to change Ge's PAW file, the first group was 0.29 eV (26.6%) off, and the first misses. 49 more measured values have no calculated one. A measured peak's assignment to a bonding is itself often inferred, and some were measured on another shell, as Ga's and Ge's 3d. Of the shifts in the first two groups, O's 12 were 0.50 eV (32.1%) off. As a test of the frozen core, HSE06's shifts between gas molecules were set against all-electron ΔSCF in PySCF: O 1s was, on average over 15 shifts, 0.02 eV (1%) off. Each value is one atom's, in one small model, and atoms of one bonding differ by a few tenths of an eV in a glass. The core is frozen but for the hole."}], "members": [{"member": "25%: a vacancy of O, with 2 H (built at O65), 6.2 Å into the amorphous InGa₃Zn₂O₈ from interface 1: O121, bonded to the added H, with bonds to one Ga and one H", "note": "With the defect in charge +4, the passivant has left the vacancy's neighbours, and bonds only to O121 and O116; a neighbouring O has moved into the vacant site; O121 lies 2.5 Å from its own site in the clean stack; Ga17 lies 1.5 Å from its own site in the clean stack; O121 has moved onto the site of O65; 19 bonds beyond the defect's own atoms have formed or broken, so the changes include a rearrangement of the stack.", "HSE06": 1.52, "r²SCAN": 1.48, "PBEsol": 1.26}, {"member": "25%: a vacancy of O, with 2 H (built at O65), 6.2 Å into the amorphous InGa₃Zn₂O₈ from interface 1: O234, 3.7 Å from the defect's centre, with bonds to three Ga", "note": "With the defect in charge +4, the passivant has left the vacancy's neighbours, and bonds only to O121 and O116; a neighbouring O has moved into the vacant site; O121 lies 2.5 Å from its own site in the clean stack; Ga17 lies 1.5 Å from its own site in the clean stack; O121 has moved onto the site of O65; 19 bonds beyond the defect's own atoms have formed or broken, so the changes include a rearrangement of the stack.", "HSE06": 1.01, "PBEsol": 0.87}, {"member": "50%: a vacancy of O, with 2 H (built at O65), 5.5 Å into the amorphous InGaZnO₄ from interface 1: O105, bonded to the added H, with bonds to one Ga, one H, one In and one Zn", "note": "With the defect in charge +4, the passivant has left the vacancy's neighbours, and bonds only to O105 and O121; O121 lies 2.0 Å from its own site in the clean stack; In25 lies 1.5 Å from its own site in the clean stack; 27 bonds beyond the defect's own atoms have formed or broken, so the changes include a rearrangement of the stack.", "HSE06": 2.36, "r²SCAN": 2.34, "PBEsol": 2.1}, {"member": "50%: a vacancy of O, with 2 H (built at O65), 5.5 Å into the amorphous InGaZnO₄ from interface 1: O121, bonded to the added H, with bonds to one Ga, one H and one Zn", "note": "With the defect in charge +4, the passivant has left the vacancy's neighbours, and bonds only to O105 and O121; O121 lies 2.0 Å from its own site in the clean stack; In25 lies 1.5 Å from its own site in the clean stack; 27 bonds beyond the defect's own atoms have formed or broken, so the changes include a rearrangement of the stack.", "HSE06": 2.21, "r²SCAN": 2.15, "PBEsol": 1.92}]}]}